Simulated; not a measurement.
{"formula": "MgMnF5", "space_group": "P2_1/c", "property": "effective masses", "method": {"name": "r²SCAN+U without spin–orbit coupling or phonons, as the bare bands' conductivity masses, averaged over each edge's carriers at 300 K", "program": "The DFT code and BoltzTraP2 26.3.1"}, "notes": ["A carrier's mass is the harmonic mean over directions.", "The distance to the next band is the least at one k-point, among the states within 0.1 eV of the edge.", "The moments are held in their order, which a real crystal may have lost at 300 K. Another order, even of nearly the same energy, can halve or double a heavy mass.", "Values are capped at 50 mₑ. A heavier mass is only rough, and the interpolation's noise can make it far too light.", "These masses can depend strongly on the U, and with the same U two codes differed by a quarter in one of our tests. Real carriers in such a crystal may hop as small polarons, which are left out.", "Coordinates of k are in the reciprocal axes of the conventional cell.", "The remaining notes are on the crystal's structure and ground state.", "In our tests on five chlorides and bromides, the gap in r²SCAN with a U was up to 1.5 eV too narrow. We have tested no fluoride, whose gap may be several eV too narrow.", "r²SCAN+U can choose the wrong magnetic order, or give one to a crystal that really has none."], "caution": "Some of these results are doubtful; see the notes after them.", "structure": {"cell": {"a": 4.996, "b": 9.399, "c": 7.727, "beta": 110.07}, "sites": [["Mg", "4e", 0.0246, 0.013, 0.2187], ["Mn", "4e", 0.3886, 0.24, 0.6282], ["F", "4e", 0.0881, 0.1183, 0.6225], ["F", "4e", 0.1381, 0.1111, 0.0108], ["F", "4e", 0.3049, 0.16, 0.3583], ["F", "4e", 0.3084, 0.6388, 0.3479], ["F", "4e", 0.3664, 0.6027, 0.7492]], "relaxed_in": "r²SCAN+U (U = 1.7 eV on Mn)", "starting_structure": "a calculated one from the Materials Project"}, "values": {"electron_mass_mₑ": 15, "electron_masses_by_direction_mₑ": {"along a": 5.4, "along b": "over 50", "normal to the ab plane": "over 50"}, "electron_density_of_states_mass_mₑ": 11, "effective_density_of_conduction_states_at_300_K_per_cm3": 9.6e+20, "conduction_bottom_at": "zone-boundary point k = (0.5, 0, 0)", "distance_to_the_next_conduction_band_of_its_spin_eV": 0.1, "hole_mass_mₑ": 20, "hole_masses_by_direction_mₑ": {"at 3° from c": 14, "along b": 16, "at 3° from the normal to the bc plane": "over 50"}, "hole_density_of_states_mass_mₑ": 18, "effective_density_of_valence_states_at_300_K_per_cm3": 1.9e+21, "valence_top_at": "zone-boundary point k = (0, 0.5, 0.5)", "distance_to_the_next_valence_band_of_its_spin_eV": 0.0}, "ground_state": {"method": "r²SCAN+U", "program": "dft", "energy_above_hull_meV_per_atom": 35, "magnetic_order": "antiferromagnetic"}, "notes_on_the_results": {"notes": ["Electrons, whose edge lies at the zone-boundary point k = (0.5, 0, 0): 5.43 mₑ along a, 95 along b and 220 normal to the ab plane, with a harmonic mean of 15.1. Their density-of-states mass, with all bands and valleys, is 11.4 mₑ. At the edge's own wavevector, the next band of its spin lies 0.21 eV higher. Among the states within 0.1 eV of the edge, that vertical distance falls to about 0.10 eV.", "Holes, whose edge lies at the zone-boundary point k = (0, 0.5, 0.5): 13.7 mₑ at 3° from c, 16.4 along b and 54 at 3° from the normal to the bc plane, with a harmonic mean of 19.7. Their density-of-states mass, with all bands and valleys, is 17.8 mₑ. At the edge's own wavevector, the next band of its spin lies 0.11 eV lower. Among the states within 0.1 eV of the edge, that vertical distance falls to zero.", "The gap of these bands, 2.34 eV, is well under HSE06's, 4.19, but HSE06 can overstate the gaps of such compounds, so either may be the nearer."], "on_the_method": {"known_error": "We have no test on magnets or on bands as narrow as its electrons' and holes', whose masses depend strongly on the functional and the U, and whose real carriers often hop as small polarons."}}, "run_times": {"this_property": ["r²SCAN+U single point with band energies, 5 runs (28 atoms, 108 k-points, spin-polarised): from 27 s (bands at 7 k-points) to 1.9 min (bands at 320 k-points) on 16 vCPUs (AMD EPYC), summing to 6.5 min.", "BoltzTraP2, band interpolation and Boltzmann transport (28 atoms, 8 bands, 342 irreducible k-points): 5 s on 4 vCPUs (AMD EPYC).", "Together these used 1.7 vCPU-hours."]}}